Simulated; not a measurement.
{"series": "The resistivity of F between the sites in conductors for wiring", "what_changes": "the conductor, and the site in a compound", "about": "These values are gathered from the members' own records, and the series may have further members that aren't given here. A pair of members is compared in the methods that have both. The methods disagree on it if two put it in opposite orders, each by more than any stated margin, and it's otherwise too close to tell if one is within that margin. Signs are counted likewise. A percentage is null where the mean size is within the margin. Agreement between methods doesn't show that they're right.", "quantities": [{"quantity": "the added resistivity in the dilute limit, in µΩ·cm per at.%, as a mean over directions", "methods_and_checks": ["The cold residual resistivity of a lone relaxed defect, by plane-wave PAW DFT, with no spin–orbit coupling. This method passed its lab check on elemental metals. The main method differed from the measured residual resistivities of 67 solutes and vacancies, in 12 elemental metals, by 30% on average, where our limit for passing is 35%. The 6 vacancies were off by a factor of 1.6 on average (5 too high), and the 12 solutes in cobalt by a factor of 1.6 on average (11 too low). The worst was a magnetic solute, too low by a factor of 4.9 in r²SCAN, but within a quarter in three other functionals. The main method differed from 6 less certain values, among them Ru's only two, by a factor of 2.3 on average. We found no measurement for Rh, Ir or a compound."], "members": [{"member": "Cu: F between the sites", "note": "Another form lies within 0.04 eV, and may be the real one.", "r²SCAN": 4.21, "PBEsol": 4.01, "RPBE": 4.04, "LAK": 4.34}, {"member": "Al3Sc: F between the sites", "r²SCAN": 12.9, "PBEsol": 12.6, "RPBE": 12.2, "LAK": 13.1}, {"member": "CoSi2: F as an extra atom that has pushed Co off its site", "note": "A host atom has moved 2.45 Å from its site, so the method is less reliable for it.", "r²SCAN": 28.0, "PBEsol": 27.9, "RPBE": 28.1, "LAK": 28.1}, {"member": "CuAl2: F between the sites", "r²SCAN": 4.62, "PBEsol": 4.24, "RPBE": 4.1, "LAK": 4.71}, {"member": "Ir: F between the sites", "note": "Its r²SCAN energy of formation is about 0.3 eV lower than in the small cell, and so may not have converged.", "r²SCAN": 5.27, "PBEsol": 5.26, "RPBE": 5.32, "LAK": 5.4}, {"member": "Mo: F between the sites", "r²SCAN": 8.1, "PBEsol": 7.52, "RPBE": 8.0, "LAK": 9.14}, {"member": "NiAl: F between the sites", "r²SCAN": 8.48, "PBEsol": 8.05, "RPBE": 8.04, "LAK": 9.01}, {"member": "NiSi: F between the sites", "note": "A host atom has moved 0.86 Å from its site, so the name says only how the defect began, and the method is less reliable for it.", "r²SCAN": 18.7, "PBEsol": 17.5, "RPBE": 17.7, "LAK": 19.5}, {"member": "Rh: F between the sites", "note": "Its r²SCAN energy of formation is about 0.4 eV lower than in the small cell, and so may not have converged.", "r²SCAN": 4.1, "PBEsol": 4.19, "RPBE": 4.16, "LAK": 4.03}, {"member": "Ru: F between the sites", "r²SCAN": 7.92, "PBEsol": 8.12, "RPBE": 8.24, "LAK": 7.98}, {"member": "RuAl: F between the sites", "note": "The small cell's value is 25% lower, so the large one's may not have converged.", "r²SCAN": 13.1, "PBEsol": 12.6, "RPBE": 13.0, "LAK": 13.8}, {"member": "Ta: F between the sites", "r²SCAN": 5.33, "PBEsol": 4.96, "RPBE": 5.31, "LAK": 6.12}, {"member": "TiSi2: F between the sites", "note": "A host atom has moved 0.83 Å from its site, so the name says only how the defect began, and the method is less reliable for it.", "r²SCAN": 22.2, "PBEsol": 22.6, "RPBE": 22.3, "LAK": 21.8}, {"member": "Al3Ti: F between the sites", "r²SCAN": 17.8, "PBEsol": 18.0, "RPBE": 18.1, "LAK": 17.9}, {"member": "Al3Zr: F between the sites", "r²SCAN": 25.3, "PBEsol": 25.5, "RPBE": 25.8, "LAK": 25.2}, {"member": "Al: F between the sites", "r²SCAN": 2.75, "PBEsol": 2.56, "RPBE": 2.53, "LAK": 2.84}, {"member": "Co2Si: F between the sites"}, {"member": "Co: F between the sites"}, {"member": "CoAl: F between the sites"}, {"member": "CuAl: F as an extra atom that has pushed Cu off its site", "note": "A host atom has moved 3.11 Å from its site, so the method is less reliable for it.", "r²SCAN": 14.8, "PBEsol": 13.6, "RPBE": 13.1, "LAK": 14.7}, {"member": "IrAl: F between the sites", "note": "The small cell's value is 36% lower, so the large one's may not have converged. Its r²SCAN energy of formation is about 0.3 eV lower than in the small cell, and so may not have converged. Spin–orbit coupling, which these values lack, raises the small cell's by 29%.", "r²SCAN": 14.6, "PBEsol": 13.0, "RPBE": 12.9, "LAK": 17.9}, {"member": "Mo3Al: F between the sites", "r²SCAN": 24.4, "PBEsol": 24.2, "RPBE": 24.6, "LAK": 25.1}, {"member": "Mo3Si: F between the sites", "r²SCAN": 14.8, "PBEsol": 14.7, "RPBE": 14.9, "LAK": 14.9}, {"member": "Nb: F between the sites", "r²SCAN": 5.22, "PBEsol": 4.97, "RPBE": 5.19, "LAK": 5.72}, {"member": "Ni2Al3: F as an extra atom that has pushed Ni off its site", "note": "A host atom has moved 3.00 Å from its site, so the method is less reliable for it.", "r²SCAN": 29.2, "PBEsol": 28.2, "RPBE": 28.3, "LAK": 28.6}, {"member": "Ni2Si: F between the sites", "r²SCAN": 23.7, "PBEsol": 23.3, "RPBE": 23.5, "LAK": 24.6}, {"member": "Ni3Al: F between the sites"}, {"member": "NiSi2: F between the sites", "note": "By our own energies silicon separates from this compound before it reaches its exact composition. Even beside silicon, Ni would occupy more than 2% of the Si sites at 400 °C in r²SCAN and RPBE, though not in PBEsol, so the real crystal may never be dilute in its defects. The small cell's value is 24% lower, so the large one's may not have converged.", "r²SCAN": 0.943, "PBEsol": 1.0, "RPBE": 1.03, "LAK": 0.929}, {"member": "RhAl: F between the sites", "r²SCAN": 8.25, "PBEsol": 7.67, "RPBE": 7.76, "LAK": 9.13}, {"member": "Ru2Al3: F between the sites", "r²SCAN": 41.9, "PBEsol": 42.0, "RPBE": 42.6, "LAK": 42.8}, {"member": "RuSi (CsCl type): F between the sites", "note": "The small cell's value is 18% lower, so the large one's may not have converged. A host atom has moved 0.82 Å from its site, so the name says only how the defect began, and the method is less reliable for it.", "r²SCAN": 6.2, "PBEsol": 5.79, "RPBE": 5.85, "LAK": 6.69}, {"member": "TaSi2: F between the sites", "r²SCAN": 42.0, "PBEsol": 42.2, "RPBE": 42.1, "LAK": 41.3}, {"member": "TiAl: F between the sites"}, {"member": "TiSi2 (C49): F between the sites", "r²SCAN": 45.4, "PBEsol": 43.0, "RPBE": 46.3, "LAK": 46.3}, {"member": "W: F between the sites", "note": "Spin–orbit coupling, which these values lack, raises the small cell's by 16%.", "r²SCAN": 9.71, "PBEsol": 9.36, "RPBE": 10.0, "LAK": 10.3}, {"member": "ZrSi2: F between the sites", "note": "A host atom has moved 0.68 Å from its site, so the name says only how the defect began, and the method is less reliable for it.", "r²SCAN": 29.4, "PBEsol": 26.3, "RPBE": 28.8, "LAK": 31.5}, {"member": "Ag: F between the sites", "r²SCAN": 3.5, "PBEsol": 3.34, "RPBE": 3.46, "LAK": 3.29}, {"member": "Au: F between the sites", "r²SCAN": 3.9, "PBEsol": 3.69, "RPBE": 3.89, "LAK": 4.12}, {"member": "Ni: F between the sites"}, {"member": "Pd: F between the sites"}, {"member": "Pt: F between the sites"}, {"member": "V: F between the sites"}]}]}